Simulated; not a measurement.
{"formula": "CuMg2AlSe4", "space_group": "I-42m", "property": "point defect", "of": {"defect": "F on Se's site"}, "method": {"name": "r²SCAN supercell at one k-point, searched from several starting structures in PBEsol, corrected for its size, and set against HSE06's band edges", "program": "VASP 6.6.1, with our DFT code for the band edges and the permittivity, and pydefect 0.10.1 for the correction", "known_error": "Twenty donors' levels were 0.15 eV from measured ones on average, but the seven deeper than 0.1 eV were 0.4 off and the worst 1.4; formation energies were 0.5 eV off for Schottky and Frenkel pairs, nearly all in halides, and a like calculation of neutral oxygen vacancies was 0.8 eV off."}, "notes": ["Charges from +1 to −1 were calculated, in a supercell of 48 atoms whose images lie 10.8 Å apart. There, at one mean-value k-point, away from Γ, VASP relaxed twelve defect structures with PBEsol, and then, with r²SCAN, the best at each charge that the defect held. A relaxation stops, often at its first step in the second functional, once it is predicted to gain under 4 meV more in the first or 8 meV in the second, and that gain is counted. One that runs out of steps may have up to 50 meV left. The size correction (after Kumagai and Oba) uses a static permittivity of 7.5 to 7.7 by axis.", "F₂ is taken as no richer than at 1000 K and 1 bar, and all else is at 0 K.", "The remaining notes are on the crystal's structure and ground state.", "r²SCAN puts Cu's and Ag's filled d levels too high, so such a compound's gap is typically 0.6 to 1.1 eV too narrow, and can close."], "caution": "Some of these results are doubtful; see the notes after them.", "structure": {"cell": {"a": 5.767, "c": 11.493}, "sites": [["Cu", "2a", 0, 0, 0], ["Mg", "4d", 0, 0.5, 0.25], ["Al", "2b", 0, 0, 0.5], ["Se", "8i", 0.2457, 0.2457, 0.3844]], "relaxed_in": "r²SCAN", "starting_structure": "a calculated one from the Alexandria database"}, "values": {"host_band_gap_eV": 2.72, "stable_charges": null, "transition_levels": [{"charges": "+1/0", "above_valence_band_eV": null, "below_conduction_band_eV": null}, {"charges": "0/-1", "above_valence_band_eV": null, "below_conduction_band_eV": null}], "formation_energy_with_fermi_level_at_valence_band_top_eV": {"+1": 0.54, "0": null, "-1": 4.76}, "formation_energy_with_fermi_level_in_mid_gap_eV": null, "growth_for_these_energies": {"favours_the_defect": "most", "chemical_potentials_from_elements_at_0_K_eV": {"F": -4.69, "Se": -0.8}, "in_equilibrium_with": ["the phases into which the crystal would decompose, in its place", "elemental Cu", "solid MgSe from the Materials Project", "solid CuAlSe₂ from the Materials Project", "solid AlF₃ from the Materials Project", "solid MgAl₂Se₄ (structure by analogy)"]}, "unpaired_electrons": {"+1": 0, "0": 1, "-1": 0}}, "ground_state": {"method": "r²SCAN", "program": "our DFT code", "energy_above_hull_meV_per_atom": 18, "magnetic_order": "none"}, "notes_on_the_results": {"notes": ["Aligned by the mean electrostatic potential, HSE06's valence-band top lies 0.74 eV below r²SCAN's, and its conduction-band bottom 0.03 eV above r²SCAN's, whose gap is 1.94 eV with the supercell's settings. Unless it is said below, a deep level stays put while those edges move, so its depth changes by that edge's shift.", "The charges' crossing (+1/−1) lies 2.11 eV above the valence-band top.", "At a charge of +1, it has 1 Al at 1.79 Å and 1 Mg at 2.00 Å, where Se had 1 Al at 2.40 Å, 1 Cu at 2.46 Å and 2 Mg at 2.56 Å (of which 1 Cu is now 3.97 Å away and 1 Mg is now 3.84 Å away), and lies 1.0 Å off the site, and one Mg atom has moved 0.8 Å away from the defect's site. At a charge of −1, it has 2 Mg at 1.86 to 1.92 Å, where Se had 1 Al at 2.40 Å, 1 Cu at 2.46 Å and 2 Mg at 2.56 Å (of which 1 Cu is now 3.20 Å away and 1 Al is now 3.31 Å away), and lies 1.2 Å off the site, and one Mg atom has moved 0.8 Å towards the defect's site. At a charge of 0 the defect has the localised electron. 29% of its orbital is on one Al, with 36% in all on three Se and 10% on one Cu nearby. The Al's bond to F, of 1.79 Å, lengthens by 1.41 Å, and its 3 bonds to Se, of 2.38 to 2.41 Å, lengthen by between 0.02 and 0.06 Å. The Al moves 0.34 Å relative to those neighbours.", "These energies put the crystal 18 meV per atom above its competing phases of other formulas, which is within the functional's error, so it is taken as level with them, which narrows the chemical potentials' range or fixes them.", "The following capture's numbers are only for information, and aren't settled, since the energy of one of its two charges isn't. At a charge of 0 the defect can capture a hole from the valence-band top, which frees 1.73 eV. The atoms then move, by 10.3 amu^½ Å in mass-weighted distance, and give 0.95 eV to phonons, so the emission peaks at 0.78 eV. Of that relaxation, 0.11 eV is the correction for the cell's size, mostly for the ions' polarisation beyond it. The motion and its forces are only those within the cell. By the forces that set off that motion, the phonons' mean energy is 23 meV, and so the Huang–Rhys factor is 41. That makes the band 0.35 eV wide at half its height in the cold, and 0.54 eV at 300 K. The two states' parabolas cross 0.16 eV up, which is the classical barrier to capture without light. Any error in HSE06's gap passes into these energies.", "At a charge of −1 at least one starting structure didn't settle, or rearranged the whole cell, and is left out.", "At a charge of 0 the electron is loosely trapped. In our tests such ones came out up to 1.1 eV deeper than in HSE06, so that charge's energy and levels aren't settled. That charge may be the lowest in mid-gap, so the energy there isn't settled.", "These numbers aren't settled, and are only for information. The charges that came out stable are +1, 0 and −1. With the Fermi level at the valence-band top, the formation energy came out at 2.27 eV at a charge of 0. A localised carrier's energy is from an orbital of the distorted cell without it, and moves with its band edge from r²SCAN to HSE06. Counted from the valence-band top, the runs put the level (+1/0) at 1.73 eV and the level (0/−1) at 2.49 eV. In mid-gap the formation energy came out at 1.90 eV.", "Only the nearest neighbours are listed, so longer bonds may be left out. HSE06 often makes so wide a gap too narrow, by a few tenths of an eV or, in the widest, by over 2 eV, so levels may lie further from one edge or both than is given, and one just inside the true gap may be missed. The edges' error also passes into the formation energies of charged states, and of those with a shallow or localised carrier."]}, "run_times": {"this_property": ["Our DFT code, r²SCAN single point (8 atoms, 75 k-points): 10 s on 4 vCPUs (AMD EPYC).", "Our DFT code, HSE06 single point with band energies (8 atoms, 75 k-points, bands at 2 k-points): 40 s on 16 vCPUs (AMD EPYC).", "Our DFT code, r²SCAN single point with band energies (8 atoms, 5×5×5 k-mesh, bands at 4 k-points): 11 s on 4 vCPUs (AMD EPYC).", "Our DFT code, r²SCAN DFPT Γ-point phonons, permittivity and Born charges with their ground state (8 atoms, 75 k-points, further k-points of its own for the field's response): 34 s on 16 vCPUs (AMD EPYC).", "pydefect, finite-size charge corrections, 13 runs: 2 to 3 s each on 4 vCPUs (AMD EPYC), summing to 32 s.", "Its runs, timed or not, include those on the perfect crystal, and any on an element, but not those behind its hull of competing phases."]}}